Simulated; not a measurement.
{"material": "amorphous SiO₂/largely crystalline HfO₂ with an oxide layer of 50% Po and 50% Th", "family": "dipole layers between amorphous silica and largely crystalline hafnia", "design": {"dopant": "Th", "codopant": "Po", "share": 50}, "added_cations_1e14_per_cm2": {"Po": 3.63, "Th": 3.63}, "method": "Learned potentials made this structure. NEP89 quenched the two films, and PET-MAD relaxed them, and then, with every mass set to 25 u, melted the middle of the stack at 5000 K, held it at 3200 K for 4.5 ps, cooled it to 1400 K in 9 ps and then to 100 K, and relaxed it. r²SCAN at 500 eV (PAW, Γ point, dipole correction) then relaxed it for up to 12 steps, towards 0.12 eV/Å. Atoms tagged 0 stayed where the potentials put them, and those tagged 2 moved as one body. The undoped stacks' and crystalline oxides' values were calculated beforehand in the DFT code, with the same PAW files. A threshold shift is the vacuum step of a blank, which is the same stack with a layer of HfO₂, less this stack's.", "check_against_measurements": "This method missed its check: for six elements, differences between mean shifts were 0.32 V off, where 0.25 was allowed and predicting no change gives 0.44. That supports a large change's direction, and not its size. The other quantities are unchecked. No measured shift was compared for Po. No measured shift was compared for Th.", "limits": "There is no silicon channel, gate metal or fixed charge, and the layer was put at the interface by hand. The potentials have no explicit long-range electrostatics. PET-MAD's energies favour large dipoles more than r²SCAN's do, so it probably exaggerates differences between layers. The slab's free faces can set its gap. The melt's height is fixed by an assumed volume for each oxide, which the added thickness mostly repeats.", "note": "This is one small glass. Its step scatters from glass to glass by 0.6 to 1.2 V, depending on the layer, so only the mean of many is a prediction. A state's shares are as the DFT code divides it among the atoms, and another division would give other shares.", "zero_of_the_shifts": "The blank only adds HfO₂ to HfO₂, which should shift nothing, yet its vacuum step lies 0.26 ± 0.05 V from that of the stack with no layer, for an unknown cause. So the zero of these shifts is unsure by about that much, and those from the blank were mostly more negative than the measured ones.", "threshold_shift_of_all_cells_V": {"mean": -0.834, "standard_error": 0.07, "cells": 127, "mean_from_the_stack_with_no_layer": -0.569}, "r2SCAN": {"vacuum_step_hafnia_less_silica_eV": -0.086, "slab_gap_eV": 2.837, "highest_filled_state_shares": {"O": 0.96, "Si": 0.0, "Hf": 0.04, "Po": 0.0, "Th": 0.0}, "lowest_empty_state_shares": {"O": 0.45, "Si": 0.0, "Hf": 0.06, "Po": 0.44, "Th": 0.04}, "threshold_shift_V": -0.921, "largest_force_left_eV_per_angstrom": 0.443, "dopants": {"Po": {"effective_coordination_number": 3.46, "oxygen_bond_angstrom": 2.069, "share_of_its_oxygens_on_Si": 0.0, "share_of_its_oxygens_on_Hf": 0.8}, "Th": {"effective_coordination_number": 5.84, "oxygen_bond_angstrom": 2.362, "share_of_its_oxygens_on_Si": 0.26, "share_of_its_oxygens_on_Hf": 0.61}}, "Si_O_Si_bridges": 44, "oxygens_on_one_Si": 8, "O_O_bonds": 0}, "structure_from_the_learned_potentials": {"cell_angstrom": [10.5, 10.5, 30.0], "elements": "O Si O Si O O O O O O Si O Si O O O O Si O Si O O O Si O O Si O O O O Si Si Si O O Si O Si O O O O O O O Si Si Si O Si O Si Si O Si O O O O Si O Si Si O O O O O O Si O O Hf O O Hf Hf Hf Hf O Hf O O Hf O Hf Hf Hf Hf O Hf O O O Hf O O Hf Hf O O O O O O O O O O O Hf Hf O O O O O Hf O Hf Hf O Hf Hf O O O Hf O O O O O O O Hf O O O O O O O Po Th O Th O O O O O Po O Po Po O Th O Th O O O O O O O", "tags": "011100111010010010100100011001100000111000110001110100000111101111111011211212222112122221111221122112222122121211212221211211122221121111121211111111111111111111111111", "positions_angstrom": [[3.092, 1.121, 7.84], [9.947, 8.669, 11.739], [5.451, 6.069, 9.897], [4.96, 9.249, 12.387], [2.183, 6.984, 6.049], [3.866, 6.94, 8.089], [1.817, 2.327, 9.726], [10.11, 7.99, 10.287], [3.876, 2.572, 11.186], [9.058, 6.115, 8.758], [2.083, 10.227, 11.49], [5.565, 9.463, 7.682], [1.804, 0.98, 8.806], [0.229, 5.404, 10.574], [3.583, 2.873, 6.026], [0.832, 9.074, 6.687], [7.753, 1.192, 10.221], [8.568, 6.41, 7.248], [1.896, 10.256, 9.872], [7.041, 9.083, 8.243], [3.903, 4.361, 8.323], [9.551, 7.64, 12.867], [1.005, 6.893, 8.361], [4.42, 4.039, 6.809], [9.868, 6.897, 6.358], [5.262, 7.714, 11.992], [5.173, 3.336, 11.688], [9.535, 0.22, 5.679], [8.294, 2.97, 8.309], [4.532, 5.189, 14.592], [3.493, 9.546, 11.821], [8.001, 0.454, 6.212], [0.483, 0.132, 6.414], [3.167, 1.306, 6.235], [6.786, 10.088, 5.474], [8.024, 4.979, 6.625], [2.987, 5.448, 12.043], [7.152, 5.964, 12.266], [5.354, 3.814, 14.69], [7.524, 7.674, 7.49], [7.779, 2.079, 6.033], [0.487, 0.898, 7.861], [7.189, 9.01, 9.823], [5.095, 9.63, 13.947], [7.997, 10.326, 7.741], [5.934, 3.531, 7.016], [3.774, 6.914, 6.445], [7.72, 2.782, 9.873], [2.14, 2.603, 11.324], [0.859, 9.376, 12.131], [7.532, 3.424, 6.957], [4.696, 5.0, 11.959], [3.947, 5.738, 9.196], [5.308, 9.598, 6.085], [4.627, 8.132, 5.733], [0.841, 7.464, 6.837], [4.285, 0.281, 5.667], [6.244, 3.246, 10.46], [4.527, 2.737, 15.547], [8.775, 9.845, 11.714], [7.462, 10.237, 10.837], [4.343, 5.45, 5.981], [10.395, 6.591, 9.522], [5.806, 6.274, 11.492], [8.67, 3.728, 10.718], [2.626, 6.475, 13.159], [2.283, 4.005, 12.296], [2.891, 5.821, 10.426], [1.727, 1.164, 18.445], [1.712, 0.873, 5.602], [10.018, 4.207, 11.407], [7.484, 7.038, 16.057], [3.833, 2.886, 22.519], [2.738, 2.36, 16.595], [7.925, 1.254, 20.688], [9.034, 8.132, 24.474], [4.43, 10.188, 15.786], [10.33, 2.881, 24.102], [2.419, 8.134, 23.001], [5.082, 2.882, 24.103], [6.554, 9.882, 22.712], [10.248, 0.921, 17.785], [0.561, 2.232, 16.413], [9.083, 6.38, 22.516], [1.809, 9.951, 19.846], [9.033, 1.134, 24.473], [10.33, 6.381, 24.101], [10.332, 9.88, 24.103], [7.667, 1.131, 22.998], [6.467, 5.522, 17.084], [6.201, 9.606, 19.382], [4.909, 8.129, 18.687], [6.108, 10.254, 11.731], [9.082, 9.88, 22.516], [3.784, 8.134, 24.477], [8.415, 6.512, 19.817], [9.727, 4.673, 15.563], [3.784, 4.638, 24.478], [2.418, 4.634, 23.002], [7.616, 9.037, 16.819], [2.082, 3.953, 15.363], [0.974, 4.632, 24.524], [3.784, 1.135, 24.476], [9.034, 4.633, 24.474], [1.305, 6.383, 22.713], [8.415, 5.39, 17.972], [9.084, 2.882, 22.515], [6.227, 8.131, 24.522], [4.572, 2.558, 20.003], [6.556, 2.881, 22.713], [7.731, 4.597, 20.758], [5.082, 9.881, 24.103], [8.958, 2.96, 20.403], [0.194, 9.755, 16.767], [6.226, 1.131, 24.524], [6.529, 0.464, 15.856], [1.305, 2.882, 22.714], [1.305, 9.884, 22.714], [7.668, 4.631, 22.998], [2.436, 0.972, 20.914], [2.417, 1.133, 23.002], [1.813, 6.338, 19.796], [4.726, 6.481, 17.148], [7.667, 8.132, 22.999], [8.208, 9.796, 19.884], [6.758, 4.346, 15.404], [5.915, 3.908, 18.304], [3.833, 9.883, 22.518], [5.081, 6.381, 24.102], [6.554, 6.381, 22.711], [3.834, 6.384, 22.518], [2.613, 4.629, 20.761], [1.735, 8.114, 20.722], [0.976, 8.132, 24.526], [8.428, 9.306, 14.933], [8.304, 0.154, 17.918], [2.315, 2.712, 19.883], [10.303, 5.793, 19.746], [3.035, 8.574, 15.664], [0.976, 1.131, 24.526], [6.392, 6.434, 19.182], [6.226, 4.63, 24.524], [4.322, 1.07, 17.469], [2.775, 3.59, 18.157], [10.229, 4.523, 17.606], [2.832, 6.172, 15.659], [3.895, 6.633, 19.727], [5.07, 4.926, 20.388], [3.264, 9.18, 18.725], [2.035, 1.187, 12.2], [0.617, 7.242, 15.259], [0.38, 2.858, 11.658], [1.694, 6.216, 17.83], [7.555, 0.46, 14.112], [7.933, 8.103, 20.934], [1.11, 9.201, 15.069], [5.828, 1.783, 18.608], [9.14, 1.639, 14.472], [8.534, 6.258, 14.184], [9.09, 2.725, 18.325], [0.345, 3.081, 14.244], [5.592, 8.893, 16.897], [2.661, 0.616, 15.452], [5.743, 3.068, 13.2], [0.381, 3.028, 20.174], [9.727, 4.686, 12.939], [10.294, 10.284, 19.577], [8.471, 8.148, 18.48]]}, "structure_after_r2SCAN": {"cell_angstrom": [10.5, 10.5, 30.0], "elements": "O Si O Si O O O O O O Si O Si O O O O Si O Si O O O Si O O Si O O O O Si Si Si O O Si O Si O O O O O O O Si Si Si O Si O Si Si O Si O O O O Si O Si Si O O O O O O Si O O Hf O O Hf Hf Hf Hf O Hf O O Hf O Hf Hf Hf Hf O Hf O O O Hf O O Hf Hf O O O O O O O O O O O Hf Hf O O O O O Hf O Hf Hf O Hf Hf O O O Hf O O O O O O O Hf O O O O O O O Po Th O Th O O O O O Po O Po Po O Th O Th O O O O O O O", "tags": "011100111010010010100100011001100000111000110001110100000111101111111011211212222112122221111221122112222122121211212221211211122221121111121211111111111111111111111111", "positions_angstrom": [[3.092, 1.121, 7.84], [9.982, 8.644, 11.749], [5.5, 5.97, 9.822], [4.953, 9.048, 12.357], [2.183, 6.984, 6.049], [3.866, 6.94, 8.089], [1.762, 2.34, 9.668], [10.143, 7.911, 10.329], [3.864, 2.53, 10.951], [9.058, 6.115, 8.758], [2.142, 10.212, 11.472], [5.565, 9.463, 7.682], [1.804, 0.98, 8.806], [0.233, 5.299, 10.537], [3.583, 2.873, 6.026], [0.832, 9.074, 6.687], [7.745, 1.113, 10.256], [8.568, 6.41, 7.248], [1.975, 10.256, 9.858], [7.041, 9.083, 8.243], [3.903, 4.361, 8.323], [9.803, 7.641, 12.954], [1.005, 6.893, 8.361], [4.42, 4.039, 6.809], [9.868, 6.897, 6.358], [5.254, 7.555, 11.856], [5.183, 3.196, 11.513], [9.535, 0.22, 5.679], [8.294, 2.97, 8.309], [4.405, 4.423, 14.435], [3.476, 9.415, 11.851], [8.001, 0.454, 6.212], [0.483, 0.132, 6.414], [3.167, 1.306, 6.235], [6.786, 10.088, 5.474], [8.024, 4.979, 6.625], [3.103, 5.36, 12.034], [7.276, 5.918, 12.181], [5.273, 3.081, 14.482], [7.524, 7.674, 7.49], [7.779, 2.079, 6.033], [0.487, 0.898, 7.861], [7.171, 8.979, 9.816], [5.106, 9.194, 13.952], [7.997, 10.326, 7.741], [5.934, 3.531, 7.016], [3.774, 6.914, 6.445], [7.744, 2.699, 9.849], [2.176, 2.572, 11.248], [0.831, 9.49, 12.079], [7.532, 3.424, 6.957], [4.796, 4.862, 11.892], [3.947, 5.738, 9.196], [5.308, 9.598, 6.085], [4.627, 8.132, 5.733], [0.841, 7.464, 6.837], [4.285, 0.281, 5.667], [6.259, 3.196, 10.302], [4.451, 1.903, 15.207], [8.723, 9.705, 11.749], [7.432, 10.165, 10.879], [4.343, 5.45, 5.981], [10.408, 6.531, 9.525], [5.919, 6.145, 11.406], [8.702, 3.59, 10.741], [2.766, 6.33, 13.212], [2.317, 3.96, 12.171], [2.945, 5.857, 10.458], [1.821, 0.1, 18.296], [1.712, 0.873, 5.602], [10.069, 4.077, 11.387], [7.574, 6.173, 16.091], [3.939, 1.774, 22.358], [2.735, 1.569, 16.33], [8.037, 0.166, 20.553], [9.139, 7.02, 24.313], [4.392, 9.352, 15.832], [10.436, 1.769, 23.941], [2.525, 7.022, 22.84], [5.188, 1.77, 23.942], [6.66, 8.77, 22.551], [10.377, -0.009, 17.667], [0.568, 1.47, 16.332], [9.188, 5.269, 22.355], [1.964, 8.899, 19.712], [9.139, 0.022, 24.313], [10.436, 5.269, 23.941], [10.437, 8.768, 23.942], [7.773, 0.02, 22.837], [6.598, 4.558, 16.92], [6.535, 8.345, 18.938], [4.976, 7.03, 18.467], [6.083, 10.122, 11.786], [9.188, 8.768, 22.356], [3.89, 7.022, 24.316], [8.521, 5.445, 19.693], [9.672, 3.91, 15.503], [3.89, 3.526, 24.317], [2.524, 3.523, 22.841], [7.587, 8.078, 17.036], [1.994, 3.198, 15.19], [1.08, 3.52, 24.363], [3.89, 0.023, 24.315], [9.14, 3.521, 24.314], [1.411, 5.272, 22.552], [8.454, 4.351, 17.879], [9.19, 1.77, 22.354], [6.333, 7.019, 24.361], [4.648, 1.662, 19.8], [6.661, 1.769, 22.552], [7.792, 3.5, 20.607], [5.187, 8.769, 23.942], [9.05, 1.884, 20.264], [0.204, 9.021, 16.383], [6.332, 0.019, 24.364], [6.486, -0.145, 16.091], [1.41, 1.77, 22.554], [1.411, 8.772, 22.553], [7.774, 3.52, 22.837], [2.592, -0.084, 20.752], [2.523, 0.021, 22.841], [1.864, 5.264, 19.678], [4.797, 5.498, 16.994], [7.773, 7.02, 22.838], [8.496, 8.727, 19.856], [6.659, 3.44, 15.272], [5.983, 2.926, 18.062], [3.939, 8.771, 22.357], [5.187, 5.269, 23.941], [6.66, 5.269, 22.55], [3.939, 5.272, 22.357], [2.68, 3.554, 20.617], [1.855, 7.043, 20.567], [1.082, 7.02, 24.365], [8.16, 8.504, 15.012], [8.491, -0.822, 17.901], [2.427, 1.647, 19.702], [10.386, 4.635, 19.64], [2.994, 7.761, 15.674], [1.082, 0.019, 24.365], [6.461, 5.42, 19.056], [6.332, 3.518, 24.363], [4.289, 0.327, 17.34], [2.688, 2.652, 17.986], [10.27, 3.508, 17.464], [2.818, 5.39, 15.628], [3.939, 5.582, 19.553], [5.145, 3.945, 20.304], [3.437, 8.229, 18.566], [2.161, 1.173, 12.179], [0.504, 6.495, 15.13], [0.42, 2.71, 11.608], [1.714, 5.301, 17.71], [7.471, -0.227, 14.358], [8.0, 7.026, 20.801], [1.24, 8.4, 14.806], [5.916, 0.915, 18.343], [9.144, 0.874, 14.488], [8.844, 6.059, 14.214], [9.128, 1.764, 18.168], [0.189, 2.447, 14.127], [5.546, 7.941, 16.667], [2.623, -0.23, 15.324], [5.724, 2.637, 12.928], [0.463, 1.836, 19.976], [9.811, 4.439, 12.943], [10.463, 9.202, 19.451], [8.783, 7.09, 18.431]]}, "run_times": ["melt and quench of 2 cells with the learned potential PET-MAD, 64 runs (168 atoms): 4,283 to 6,099 s each on 4 vCPUs (AMD EPYC).", "r²SCAN relaxation, 128 runs (168 atoms): 510 to 3,477 s each on 16 vCPUs (AMD EPYC, Intel Xeon).", "HSE06 single point, 4 runs (168 atoms): 760 to 1,526 s each on 16 vCPUs (AMD EPYC, Intel Xeon)."]}